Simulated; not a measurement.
{"formula": "Hf4ZnP", "space_group": "I422", "property": "optical response and colour of a metal", "method": {"name": "r²SCAN", "program": "dft", "known_error": "In our tests on 21 metals, its reflectance near 633 nm missed the measured one by 4 percentage points in the median, but by 19 to 28 in copper, TiN and AuAl₂, and in an earlier test by 38 in VN."}, "notes": ["The spectrum is that of independent particles, without local fields or spin–orbit coupling. The free electrons' damping isn't calculated, but taken as 0.1 eV. The transitions between bands are smeared by 0.1 eV, and their lifetimes, which would smooth peaks and dips, are left out.", "A reflectance is a flat surface's at normal incidence, and the colour is that of its mirror reflection in daylight. They and ε are means over polarisations. The film is free-standing and has that mean ε, and the sunlight is AM1.5G. The sphere is far smaller than the wavelength, and a value for a range is a mean over photon energy.", "The lowest plasmon is taken as the first energy at which ε₁ rises through zero with an ε₂ under 2, or under 5 if that zero is sharp. The strongest peak of energy loss can lie far higher. Over 8 eV ε₁ often grazes zero, so the plasmon can be many eV wide, and another zero could have counted. Its energy hasn't been tested against measurement."], "values": {"unscreened_plasma_energy_of_free_electrons_eV": 3.05, "least_unscreened_plasma_energy_over_polarisations_eV": 2.83, "polarisation_of_plasmon_and_onset": "along c", "lowest_plasmon_eV": 18.51, "interband_onset_eV": null, "reflectance_percent": {"450 nm": 45, "550 nm": 43, "633 nm": 46, "650 nm": 48}, "permittivity_at_633_nm": {"ε1": 2.8, "ε2": 14}, "interband_ε2": {"0.5 eV": 80, "0.75 eV": 39, "1 eV": 29, "1.25 eV": 26, "1.5 eV": 19, "2 eV": 14, "3 eV": 14, "5 eV": 9.2}, "colour_CIELAB": {"L*": 72, "a*": 2, "b*": -1, "C*": 2}, "sunlight_absorbed_by_an_opaque_piece_percent": 46, "daylight_through_a_10_nm_film_percent": 31, "width_of_hyperbolic_range_eV": 0.0, "absorption_of_a_small_sphere_in_water_um2_per_um3": {"400 to 700 nm": 15, "700 to 1350 nm": 5.8}, "mean_interband_ε2_from_800_to_2500_nm": 34}, "structure": {"cell": {"a": 6.495, "c": 5.252}, "sites": [["Hf", "8j", 0.156, 0.656, 0.25], ["Zn", "2a", 0, 0, 0], ["P", "2b", 0, 0, 0.5]], "relaxed_in": "r²SCAN", "starting_structure": "a calculated one, made by putting other elements into a structure from the Materials Project or the Crystallography Open Database and relaxing it with the learned potential PET-OMat"}, "ground_state": {"method": "r²SCAN", "program": "dft", "energy_above_hull_meV_per_atom": 0, "magnetic_order": "none"}, "notes_on_the_results": {"notes": ["The free electrons' plasma energy is 3.05 eV (2.8 across c and 3.5 along c). The plasmon is given for light polarised along c, where the crystal conducts best. That polarisation's ε₁ first rises through zero at 2.10 eV, but with an ε₂ of 11 that is too damped to count as a plasmon. The lowest zero that is sharp, or has little loss, is the plasmon at 18.51 eV.", "For light polarised along c, the ε₂ of the transitions between bands is already over 1 at 0.3 eV, the lowest energy that is looked at, so no onset is given. A clear window, in which it stays under 1 just above the plasmon, is looked for only where the plasmon lies under 5 eV.", "At 633 nm, by axis, ε is 5.3 + 16i across c and −2.0 + 10i along c.", "The absorption of a small sphere of it in water has no strong, clear peak between 0.5 and 5 eV, but rises to 45 μm² per μm³ by 5 eV. The sphere's plasmon needs ε₁ near −3.5 and a small ε₂.", "From 0.74 eV to 2.09 eV, ε₁ is negative for one polarisation and positive for another, and that is the widest of several such stretches. But to count as hyperbolic it has to be larger in size than ε₂ in both, and no such range is 0.05 eV wide. Within that stretch it comes nearest at 1.80 eV, where ε is 5.4 + 17i across c and −5.5 + 10i along c."]}, "run_times": {"this_property": ["r²SCAN single point with independent-particle optics (6 atoms, 8×8×8 k-mesh, 114 bands, k·p interpolation between the k-points): 61 s on 4 vCPUs (AMD EPYC)."]}}